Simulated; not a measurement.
{"formula": "Rb4Zr6CCl18", "space_group": "C2/m", "property": "relaxed structure and formation energy", "method": {"name": "r²SCAN+rVV10", "program": "dft", "known_error": "On compounds with a large volume per atom in our tests, it missed measured formation enthalpies by 0.06 eV per atom and volumes by 1.7% on average. Its competing phases and elements may have used any of our builds. Put on one zero, their energies agreed within 0.13 meV per atom in nine of ten, but about one magnetic run in fifty ended in another state."}, "notes": ["A learned potential took the relaxation's first steps, and DFT finished it. No distortion of lower symmetry was looked for, except any that an order of spins or orbitals brings, so the crystal may be unstable against one.", "The hull is built from a list of measured and predicted phases of these elements, in the same method. Most of those were relaxed by a learned potential and then loosely by DFT, which in a few left the potential's cell as it was.", "In our tests the cohesive energies of 22 transition metals missed by 0.4 eV per atom on average, and a compound carries its elements' errors in proportion.", "A label such as Zr1 counts that element's sites, in the structure's order.", "Our list of phases has no other structure of this formula, so none was compared.", "The gap of a halide in r²SCAN+rVV10 is typically 25 to 35% too narrow, by our tests."], "structure": {"cell": {"a": 10.628, "b": 16.841, "c": 9.65, "beta": 115.7}, "sites": [["Rb", "8j", 0.0995, 0.3398, 0.3133], ["Zr", "4i", 0.1165, 0, 0.8473], ["Zr", "8j", 0.1475, 0.0959, 0.1522], ["C", "2a", 0, 0, 0], ["Cl", "4g", 0, 0.2131, 0], ["Cl", "4i", 0.2509, 0, 0.6808], ["Cl", "4i", 0.3293, 0, 0.3351], ["Cl", "8j", 0.0333, 0.1074, 0.3326], ["Cl", "8j", 0.1852, 0.2944, 0.672], ["Cl", "8j", 0.2067, 0.3928, 0.9992]], "relaxed_in": "r²SCAN+rVV10", "before_relaxation": {"source": "a calculated one from the Materials Project", "space_group": "C2/m", "cell": {"a": 10.719, "b": 17.669, "c": 10.017, "beta": 115.13}, "sites": [["Rb", "8j", 0.1079, 0.3381, 0.318], ["Zr", "4i", 0.1218, 0, 0.8567], ["Zr", "8j", 0.1438, 0.092, 0.1489], ["C", "2a", 0, 0, 0], ["Cl", "4g", 0, 0.2045, 0], ["Cl", "4i", 0.2622, 0, 0.6988], ["Cl", "4i", 0.3199, 0, 0.3273], ["Cl", "8j", 0.0245, 0.1023, 0.32], ["Cl", "8j", 0.1908, 0.3027, 0.676], ["Cl", "8j", 0.2052, 0.3976, 0.9921]]}}, "values": {"formation_energy_eV_per_atom": -2.216, "energy_above_hull_meV_per_atom": 0, "cohesive_energy_eV_per_atom": 4.65, "band_gap_eV": 1.39, "gap_is_direct": false, "least_direct_gap_eV": 1.42, "density_g_per_cm3": 3.29, "volume_Å3_per_atom": 26.83, "magnetic_order": "none", "dimensions_of_bonding": 3, "is_polar": false, "nearest_neighbours_Å": {"Zr–C": 2.29, "Zr–Cl": 2.52, "Rb–Cl": 3.12}, "neighbours": {"Rb": "10 Cl at 3.12 to 4.02 Å [1 more Cl at 4.14 Å]", "Zr1 and Zr2": "1 C at 2.29 to 2.30 Å, 5 Cl at 2.52 to 2.61 Å and 4 Zr at 3.23 to 3.24 Å [ZrCCl₅ octahedron, angles 84 to 96°]", "C": "6 Zr (4 at 2.29 and 2 at 2.30 Å)", "Cl1 and Cl6": "2 Zr at 2.55 to 2.56 Å (79° apart) and 2 Rb at 3.46 to 3.78 Å", "Cl2": "1 Zr at 2.57 Å and 2 Rb at 3.12 Å", "Cl3 and Cl4": "2 Zr at 2.52 to 2.55 Å (79 to 80° apart) and 2 Rb at 3.99 to 4.02 Å", "Cl5": "1 Zr at 2.61 Å and 3 Rb (2 at 3.18 and 1 at 3.27 Å)"}, "lowest_mixture_of_other_formulas": [{"formula": "Rb2ZrCl6", "space_group": "Fm-3m", "share_of_atoms": 0.621, "formation_energy_eV_per_atom": -2.348, "structure_is_from": "the Materials Project"}, {"formula": "ZrCl2", "space_group": "R3m", "share_of_atoms": 0.207, "formation_energy_eV_per_atom": -2.04, "structure_is_from": "the Materials Project"}, {"formula": "Zr2CCl2", "space_group": "P-3m1", "share_of_atoms": 0.172, "formation_energy_eV_per_atom": -1.791, "structure_is_by_analogy": true}], "energy_above_that_mixture_meV_per_atom": -28}, "notes_on_the_results": {"notes": ["Through its 1 C and 5 Cl, each Zr shares edges with 4 Zr, and a corner with 1 Zr (Zr–C–Zr 180°). That count leaves out Rb.", "The formation energy is relative to bcc Rb, ω-Zr (lower in r²SCAN+rVV10 than its usual form), graphite and Cl₂ molecules.", "No moments survive from a start with parallel spins.", "The band gap is indirect, from Γ to a point near k = (0.32, 0.92, −0.4). The least direct gap lies at the zone-boundary point k = (0, 1, 0). Here k is in the reciprocal axes of the conventional cell."]}, "run_times": {"relaxation_and_ground_state": ["r²SCAN+rVV10 single point, 2 runs (29 atoms): 16 s (60 k-points) and 19 s (20 k-points, spin-polarised) on 16 vCPUs (AMD EPYC).", "r²SCAN+rVV10 relaxation (29 atoms, 20 k-points, 6 steps): 22 s on 16 vCPUs (AMD EPYC).", "r²SCAN+rVV10 single point with band energies, 2 runs (29 atoms, 20 k-points): 19 s (bands at 20 k-points) and 22 s (bands at 45 k-points) on 16 vCPUs (AMD EPYC).", "Together these used 26 vCPU-minutes."]}}